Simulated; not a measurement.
{"material": "amorphous SiO₂/largely crystalline HfO₂ with an oxide layer of 50% Dy and 50% Ga", "family": "dipole layers between amorphous silica and largely crystalline hafnia", "design": {"dopant": "Ga", "codopant": "Dy", "share": 50}, "added_cations_1e14_per_cm2": {"Dy": 3.63, "Ga": 3.63}, "method": "Learned potentials made this structure. NEP89 quenched the two films, and PET-MAD relaxed them, and then, with every mass set to 25 u, melted the middle of the stack at 5000 K, held it at 3200 K for 4.5 ps, cooled it to 1400 K in 9 ps and then to 100 K, and relaxed it. r²SCAN in our DFT code at 500 eV (PAW, Γ point, dipole correction) then relaxed it for up to 12 steps, towards 0.12 eV/Å. Atoms tagged 0 stayed where the potentials put them, and those tagged 2 moved as one body. The undoped stacks' and crystalline oxides' values were calculated beforehand in our DFT code, with the same PAW files. A threshold shift is the vacuum step of a blank, which is the same stack with a layer of HfO₂, less this stack's. The learned potential is poor for open 4f shells, so it melted Y in place of Dy, and only the DFT relaxation tells the two apart. There Dy is trivalent, with its 4f electrons held in the core, so their levels are left out of the gap.", "check_against_measurements": "This method missed its check: for six elements, differences between mean shifts were 0.32 V off, where 0.25 was allowed and predicting no change gives 0.44. That supports a large change's direction, and not its size. The other quantities are unchecked. Measured with Dy alone, in other stacks: about −0.25 V from a 1 nm cap, of which an unknown share reached the interface (Van Elshocht et al., Journal of Vacuum Science and Technology B 27, 209, 2009). No measured shift was compared for Ga.", "limits": "There is no silicon channel, gate metal or fixed charge, and the layer was put at the interface by hand. The potentials have no explicit long-range electrostatics. PET-MAD's energies favour large dipoles more than r²SCAN's do, so it probably exaggerates differences between layers. The slab's free faces can set its gap. The melt's height is fixed by an assumed volume for each oxide, which the added thickness mostly repeats.", "note": "This is one small glass. Its step scatters from glass to glass by 0.6 to 1.2 V, depending on the layer, so only the mean of many is a prediction. A state's shares are as our DFT code divides it among the atoms, and another division would give other shares.", "caution": "Some of these results are doubtful; see the notes after them.", "zero_of_the_shifts": "The blank only adds HfO₂ to HfO₂, which should shift nothing, yet its vacuum step lies 0.26 ± 0.05 V from that of the stack with no layer, for an unknown cause. So the zero of these shifts is unsure by about that much, and those from the blank were mostly more negative than the measured ones. This layer's mean shift is negative from the blank and positive from the stack with no layer, so the calculation doesn't show which way it moves a threshold.", "threshold_shift_of_all_cells_V": {"mean": -0.204, "standard_error": 0.069, "cells": 127, "mean_from_the_stack_with_no_layer": 0.061}, "r2SCAN": {"vacuum_step_hafnia_less_silica_eV": -1.121, "slab_gap_eV": 4.298, "highest_filled_state_shares": {"Si": 0.04, "O": 0.95, "Hf": 0.0, "Ga": 0.0, "Dy": 0.01}, "lowest_empty_state_shares": {"Si": 0.03, "O": 0.53, "Hf": 0.12, "Ga": 0.12, "Dy": 0.2}, "threshold_shift_V": 0.5, "largest_force_left_eV_per_angstrom": 0.109, "dopants": {"Dy": {"effective_coordination_number": 4.85, "oxygen_bond_angstrom": 2.242, "share_of_its_oxygens_on_Si": 0.71, "share_of_its_oxygens_on_Hf": 0.41}, "Ga": {"effective_coordination_number": 4.15, "oxygen_bond_angstrom": 1.867, "share_of_its_oxygens_on_Si": 0.38, "share_of_its_oxygens_on_Hf": 0.62}}, "Si_O_Si_bridges": 40, "oxygens_on_one_Si": 16, "O_O_bonds": 0}, "structure_from_the_learned_potentials": {"cell_angstrom": [10.5, 10.5, 29.0], "elements": "Si O O Si Si O O O O Si O O O Si O Si O Si O O O O Si O Si Si Si Si O O Si O O O Si Si Si Si O O O O Si O O O Si O O O O O O O O Si O O O O O O O O O Si O Si O Si O Si O O O Hf O O Hf O Hf Hf Hf O O Hf Hf O Hf O O O Hf O Hf O O O O O Hf Hf O O Hf O Hf O O O O O O Hf Hf O O Hf O O O O O Hf O Hf O O O Hf O Hf O O O Hf Hf O O Hf O O O O O Ga Ga O Dy Ga Dy O O Ga Dy O O O O O Dy O O O", "tags": "01111010111010101101110001110011001101001000010100111111110111100010000121221121212121122221121111212221221111211112212212112222221221121211212111111111111111111111", "positions_angstrom": [[6.169, 8.598, 8.556], [2.138, 9.71, 10.782], [9.789, 3.257, 9.585], [0.668, 9.067, 10.853], [7.354, 3.985, 15.672], [3.147, 6.063, 6.797], [3.004, 5.89, 11.465], [7.966, 6.501, 6.053], [5.624, 8.219, 10.007], [8.681, 6.388, 12.17], [8.696, 4.731, 16.316], [3.481, 0.656, 8.216], [7.908, 2.469, 15.468], [1.668, 5.991, 7.487], [7.113, 6.785, 12.68], [1.436, 3.488, 6.188], [10.302, 10.062, 11.837], [9.329, 0.884, 11.724], [7.749, 8.847, 8.747], [4.362, 9.653, 12.239], [5.026, 1.334, 10.249], [0.919, 7.488, 11.281], [9.06, 3.06, 6.533], [9.16, 4.525, 7.178], [2.323, 1.757, 8.404], [9.966, 3.851, 11.069], [3.682, 4.872, 12.524], [1.642, 6.201, 10.591], [2.502, 4.258, 5.174], [5.231, 5.897, 5.397], [8.977, 8.0, 9.365], [7.176, 4.651, 14.169], [0.892, 1.212, 8.926], [1.892, 6.64, 8.967], [6.359, 6.004, 13.892], [2.897, 10.258, 12.142], [6.396, 6.218, 6.541], [5.032, 9.627, 14.938], [6.425, 4.864, 7.478], [9.197, 1.808, 7.567], [5.919, 4.273, 16.383], [5.918, 7.503, 7.396], [6.14, 3.351, 6.901], [2.119, 2.193, 6.852], [5.834, 2.175, 7.97], [2.917, 2.756, 9.579], [3.899, 4.96, 5.824], [3.885, 8.486, 15.006], [10.445, 3.09, 5.593], [4.702, 3.563, 6.152], [1.466, 7.274, 15.29], [2.966, 1.394, 11.926], [0.781, 4.835, 10.918], [1.961, 9.93, 13.423], [4.804, 5.711, 13.417], [3.808, 2.275, 10.879], [4.289, 3.61, 11.707], [8.959, 0.884, 10.114], [7.493, 2.953, 6.018], [2.745, 4.401, 13.798], [8.783, 4.877, 11.537], [10.309, 8.926, 9.468], [9.964, 2.432, 11.994], [9.209, 6.753, 8.384], [0.376, 6.528, 6.566], [5.028, 0.92, 8.635], [8.659, 7.504, 10.923], [9.854, 1.72, 9.049], [5.696, 10.062, 8.135], [9.309, 6.097, 6.936], [1.32, 4.409, 7.547], [1.911, 3.961, 15.132], [7.351, 10.122, 22.008], [8.81, 7.713, 15.758], [2.097, 2.386, 23.773], [5.601, 3.758, 22.298], [7.366, 8.682, 18.091], [0.343, 8.918, 18.215], [3.853, 6.342, 23.401], [2.064, 8.647, 20.122], [2.101, 3.756, 22.3], [5.608, 10.053, 18.402], [9.1, 9.008, 22.301], [7.316, 0.731, 18.164], [5.604, 5.196, 23.824], [7.331, 2.089, 19.722], [0.31, 7.398, 19.539], [7.35, 7.596, 21.816], [0.353, 6.343, 23.401], [0.348, 7.595, 21.816], [9.101, 7.638, 23.774], [5.489, 0.99, 19.85], [2.055, 10.033, 18.465], [5.603, 10.446, 23.823], [10.161, 6.327, 15.47], [4.417, 6.378, 17.786], [7.314, 6.144, 18.036], [0.377, 1.013, 18.053], [2.098, 7.636, 23.776], [9.258, 0.234, 16.266], [2.1, 9.007, 22.302], [7.353, 6.343, 23.4], [3.846, 7.595, 21.817], [7.415, 3.558, 18.366], [0.351, 1.094, 23.398], [0.351, 10.121, 22.01], [0.367, 2.218, 19.73], [5.664, 8.766, 20.083], [0.347, 3.629, 18.092], [6.104, 6.837, 15.284], [0.347, 2.345, 21.814], [1.97, 2.377, 15.549], [9.136, 0.999, 19.869], [9.069, 4.86, 18.463], [7.349, 7.398, 19.761], [9.101, 10.446, 23.824], [3.844, 2.345, 21.815], [5.628, 4.754, 18.433], [0.353, 4.872, 22.011], [2.102, 10.445, 23.825], [2.03, 3.51, 20.135], [5.598, 2.388, 23.769], [2.102, 6.22, 19.286], [3.879, 7.362, 19.594], [2.104, 5.195, 23.826], [3.851, 1.094, 23.399], [9.098, 2.388, 23.77], [3.851, 4.871, 22.01], [5.599, 7.637, 23.772], [9.101, 3.759, 22.298], [9.197, 3.523, 20.154], [7.352, 1.094, 23.397], [3.85, 10.121, 22.011], [2.144, 0.967, 19.898], [5.607, 6.204, 19.974], [5.6, 9.009, 22.3], [3.822, 2.214, 19.691], [7.346, 2.347, 21.814], [5.597, 3.475, 20.155], [9.138, 10.168, 18.308], [9.102, 5.196, 23.824], [9.056, 8.766, 20.078], [7.352, 4.874, 22.008], [2.043, 10.157, 16.335], [9.096, 6.226, 19.956], [2.034, 8.97, 14.925], [2.095, 4.589, 18.374], [3.81, 8.926, 18.283], [3.849, 6.405, 15.748], [3.206, 1.095, 16.068], [6.33, 9.203, 11.755], [3.828, 0.989, 17.843], [0.337, 4.245, 15.008], [7.288, 7.447, 16.639], [7.632, 0.37, 14.933], [9.635, 6.482, 13.449], [8.062, 0.528, 12.665], [10.373, 6.278, 17.706], [2.448, 4.833, 16.402], [4.428, 0.645, 14.808], [10.166, 2.295, 16.269], [3.802, 3.746, 18.35], [5.891, 9.723, 16.338], [6.29, 9.366, 13.955]]}, "structure_after_r2SCAN": {"cell_angstrom": [10.5, 10.5, 29.0], "elements": "Si O O Si Si O O O O Si O O O Si O Si O Si O O O O Si O Si Si Si Si O O Si O O O Si Si Si Si O O O O Si O O O Si O O O O O O O O Si O O O O O O O O O Si O Si O Si O Si O O O Hf O O Hf O Hf Hf Hf O O Hf Hf O Hf O O O Hf O Hf O O O O O Hf Hf O O Hf O Hf O O O O O O Hf Hf O O Hf O O O O O Hf O Hf O O O Hf O Hf O O O Hf Hf O O Hf O O O O O Ga Ga O Dy Ga Dy O O Ga Dy O O O O O Dy O O O", "tags": "01111010111010101101110001110011001101001000010100111111110111100010000121221121212121122221121111212221221111211112212212112222221221121211212111111111111111111111", "positions_angstrom": [[6.169, 8.598, 8.556], [2.209, 9.758, 10.61], [9.844, 3.269, 9.539], [0.733, 9.132, 10.752], [7.418, 4.0, 15.381], [3.147, 6.063, 6.797], [3.049, 5.926, 11.339], [7.966, 6.501, 6.053], [5.631, 8.173, 9.984], [8.709, 6.413, 12.014], [8.744, 4.771, 16.013], [3.481, 0.656, 8.216], [7.987, 2.493, 15.203], [1.668, 5.991, 7.487], [7.162, 6.843, 12.499], [1.436, 3.488, 6.188], [10.374, 10.145, 11.72], [9.353, 0.923, 11.671], [7.749, 8.847, 8.747], [4.447, 9.707, 12.084], [5.058, 1.346, 10.228], [0.977, 7.57, 11.236], [9.06, 3.06, 6.533], [9.16, 4.525, 7.178], [2.323, 1.757, 8.404], [9.975, 3.89, 11.011], [3.751, 4.905, 12.357], [1.643, 6.244, 10.57], [2.502, 4.258, 5.174], [5.231, 5.897, 5.397], [9.028, 8.047, 9.303], [7.232, 4.664, 13.879], [0.892, 1.212, 8.926], [1.892, 6.64, 8.967], [6.414, 6.027, 13.675], [2.972, 10.279, 11.98], [6.396, 6.218, 6.541], [5.055, 9.595, 14.638], [6.425, 4.864, 7.478], [9.197, 1.808, 7.567], [5.962, 4.261, 16.061], [5.918, 7.503, 7.396], [6.14, 3.351, 6.901], [2.119, 2.193, 6.852], [5.834, 2.175, 7.97], [2.941, 2.785, 9.53], [3.899, 4.96, 5.824], [3.921, 8.45, 14.725], [10.445, 3.09, 5.593], [4.702, 3.563, 6.152], [1.561, 7.212, 15.039], [2.984, 1.427, 11.848], [0.783, 4.888, 10.925], [2.006, 9.901, 13.209], [4.868, 5.758, 13.206], [3.843, 2.301, 10.816], [4.372, 3.635, 11.587], [8.918, 0.911, 10.082], [7.493, 2.953, 6.018], [2.831, 4.448, 13.63], [8.756, 4.916, 11.356], [10.361, 8.969, 9.37], [9.96, 2.477, 11.942], [9.209, 6.753, 8.384], [0.376, 6.528, 6.566], [5.028, 0.92, 8.635], [8.744, 7.59, 10.854], [9.854, 1.72, 9.049], [5.696, 10.062, 8.135], [9.309, 6.097, 6.936], [1.32, 4.409, 7.547], [1.936, 3.95, 14.896], [7.399, 10.108, 21.653], [8.913, 7.7, 15.513], [2.145, 2.373, 23.418], [5.649, 3.744, 21.943], [7.417, 8.681, 17.764], [0.392, 8.894, 17.882], [3.901, 6.328, 23.046], [2.105, 8.64, 19.784], [2.148, 3.743, 21.945], [5.636, 10.049, 18.093], [9.148, 8.995, 21.946], [7.355, 0.73, 17.789], [5.651, 5.183, 23.469], [7.376, 2.075, 19.364], [0.361, 7.387, 19.216], [7.397, 7.583, 21.462], [0.401, 6.33, 23.046], [0.396, 7.582, 21.461], [9.148, 7.624, 23.419], [5.543, 0.985, 19.528], [2.094, 10.023, 18.148], [5.65, 10.433, 23.468], [10.24, 6.299, 15.231], [4.458, 6.369, 17.468], [7.365, 6.131, 17.725], [0.423, 0.979, 17.727], [2.146, 7.623, 23.421], [9.318, 0.2, 15.948], [2.148, 8.994, 21.947], [7.4, 6.329, 23.045], [3.893, 7.582, 21.462], [7.471, 3.545, 18.017], [0.399, 1.08, 23.043], [0.398, 10.107, 21.655], [0.408, 2.194, 19.385], [5.717, 8.753, 19.743], [0.37, 3.59, 17.755], [6.154, 6.835, 15.063], [0.395, 2.331, 21.459], [2.023, 2.364, 15.276], [9.173, 0.988, 19.518], [9.117, 4.846, 18.154], [7.396, 7.386, 19.426], [9.148, 10.433, 23.469], [3.892, 2.331, 21.46], [5.677, 4.75, 18.106], [0.4, 4.859, 21.656], [2.149, 10.432, 23.47], [2.068, 3.509, 19.781], [5.646, 2.374, 23.414], [2.159, 6.208, 18.997], [3.931, 7.351, 19.257], [2.151, 5.181, 23.471], [3.899, 1.08, 23.044], [9.146, 2.374, 23.415], [3.899, 4.858, 21.656], [5.646, 7.624, 23.417], [9.149, 3.745, 21.943], [9.243, 3.509, 19.81], [7.399, 1.081, 23.042], [3.898, 10.107, 21.656], [2.195, 0.971, 19.559], [5.655, 6.188, 19.654], [5.648, 8.995, 21.945], [3.88, 2.202, 19.342], [7.394, 2.334, 21.459], [5.654, 3.465, 19.8], [9.187, 10.141, 17.979], [9.15, 5.183, 23.469], [9.104, 8.757, 19.732], [7.4, 4.86, 21.653], [2.095, 10.152, 16.042], [9.14, 6.215, 19.64], [2.067, 8.917, 14.684], [2.133, 4.579, 18.083], [3.852, 8.924, 17.964], [3.864, 6.367, 15.44], [3.264, 1.078, 15.753], [6.452, 9.268, 11.609], [3.892, 0.99, 17.519], [0.372, 4.208, 14.709], [7.367, 7.442, 16.34], [7.578, 0.398, 14.812], [9.704, 6.47, 13.248], [8.091, 0.528, 12.587], [10.466, 6.237, 17.425], [2.427, 4.834, 16.169], [4.493, 0.631, 14.5], [10.231, 2.247, 15.95], [3.856, 3.747, 18.021], [5.88, 9.723, 16.059], [6.363, 9.292, 13.747]]}, "notes_on_the_results": {"known_limit": "Where our DFT code holds a lanthanide's 4f shell in the core, it uses pslibrary's PAW files with an added f projector. That projector was set by agreement with VASP, so a repeat in VASP isn't wholly independent. "}, "run_times": ["melt and quench of 2 cells with the learned potential PET-MAD, 64 runs (164 atoms): 2,379 to 7,115 s each on 4 vCPUs (AMD EPYC, Intel Xeon).", "r²SCAN relaxation in our DFT code, 128 runs (164 atoms): 133 to 1,207 s each on 16 vCPUs (AMD EPYC, Intel Xeon).", "HSE06 single point in our DFT code, 4 runs (164 atoms): 446 to 975 s each on 16 vCPUs (AMD EPYC, Intel Xeon)."]}